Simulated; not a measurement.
{"formula": "Li2B4O7", "space_group": "I4_1cd", "property": "the electronic and static permittivities, Born charges and optical vibrations at Γ", "method": {"name": "the dielectric response, starting from the crystal as relaxed in r²SCAN+D3", "program": "our DFT code", "run_in": "r²SCAN+D3", "as_run": ["Our DFT code calculated the response to a field and the vibrations at Γ by perturbation theory in r²SCAN+D3, for the relaxed crystal."], "by_quantity": ["birefringence: r²SCAN+D3, of the electrons alone, at long wavelengths; in size", "refractive index: r²SCAN+D3, of the electrons alone, at long wavelengths"], "in_general": "Perturbation theory gives the electronic permittivity and, except in most magnets, the Born charges. Where it can't take the ground state's functional, another stands in. Harmonic vibrations give the ions' part. Against measurements, r²SCAN's electronic permittivity was typically 5% off (HSE06's 2%), at worst 31% high or 66% low, and the top frequency 3%. Across 120 crystals, r²SCAN's static permittivity was typically 4% off below 20, and 21% above. Our DFT code gives the electrons' response and force constants. A repeat uses VASP. Our own scripts take slopes where runs give only forces or Berry phases, impose symmetry and sum rules, find the modes, and apply Gonze and Lee's formulas."}, "notes": ["Our DFT code calculated the response to a field and the vibrations at Γ by perturbation theory in r²SCAN+D3, for the relaxed crystal."], "structure": {"cell": {"a": 9.397, "c": 10.283}, "sites": [["Li", "16b", 0.151, 0.167, 0], ["B", "16b", 0.0549, 0.1123, 0.7356], ["B", "16b", 0.0888, 0.332, 0.6047], ["O", "8a", 0, 0, 0.1538], ["O", "16b", 0.0552, 0.3423, 0.0847], ["O", "16b", 0.0654, 0.1796, 0.3099], ["O", "16b", 0.141, 0.218, 0.6694]], "relaxed_in": "r²SCAN+D3", "starting_structure": "a measured one from the Crystallography Open Database"}, "values": {"electronic_permittivity": 2.55, "static_permittivity": 6.9, "refractive_index": 1.596, "birefringence": 0.054, "lowest_optical_vibration_at_Γ_in_cm⁻¹": 107, "highest_vibration_at_Γ_without_the_longitudinal_shift_in_cm⁻¹": 1515, "highest_vibration_at_Γ_with_the_longitudinal_shift_in_cm⁻¹": 1515}, "notes_on_the_results": {"notes": ["Electronic permittivity ε∞, with the ions held: 2.61 in the plane of a and b and 2.43 along c, with a mean of 2.55. Well below the gap and above the vibrations, the mean gives a refractive index of 1.596, and the birefringence is 0.054, with the lower index for a field along c.", "Born charges in e, as means over directions, with their range over an element's sites: Li +1.12, B +2.04 to +2.38, O −1.61 to −1.56.", "Static permittivity, with the ions free and the cell held: 7.08 in the plane of a and b and 6.44 along c, with a mean of 6.86. Of the 4.32 that the ions add to the mean, 0.58 comes from the vibration at 129 cm⁻¹ (kinetic energy 70% O, 15% B and 15% Li), 0.49 from that at 205 cm⁻¹ (51% Li and 48% O) and 0.41 from that at 188 cm⁻¹ (47% Li and 44% O). The lowest vibration that adds 0.1 or more is at 110 cm⁻¹ (70% O, 16% B and 14% Li), and adds 0.13. The polar vibrations' mean frequency, weighted by what each adds and taken over inverse squares, is 217 cm⁻¹.", "Optical vibrations at Γ, without the longitudinal shift, run from 107 to 1515 cm⁻¹, and number 153. The lowest one's kinetic energy is 71% O and 27% B, and the highest one's 68% B and 32% O. With the field that a long polar wave brings, the polar vibrations reach 1503 cm⁻¹ at most, so the highest frequency is still the 1515 of one that isn't polar."]}, "run_times": {"this_calculation": ["Our DFT code, r²SCAN+D3 DFPT Γ-point phonons, permittivity and Born charges with their ground state (52 atoms, 3×3×3 k-mesh): 17 min on 16 vCPUs (Intel Xeon)."]}}